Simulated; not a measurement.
{"formula": "MgTaPd2", "space_group": "P4/mmm", "property": "relaxed structure and formation energy", "method": {"name": "r²SCAN", "program": "dft", "known_error": "On alloys and other crystals with few anions or none in our tests, it missed measured formation enthalpies by 0.05 eV per atom and volumes by 1.5% on average. Its competing phases and elements may have used any of our builds. Put on one zero, their energies agreed within 0.13 meV per atom in nine of ten, but about one magnetic run in fifty ended in another state."}, "notes": ["A learned potential took the relaxation's first steps, and DFT finished it. No distortion of lower symmetry was looked for, except any that an order of spins or orbitals brings, so the crystal may be unstable against one.", "The values with spin–orbit coupling rest on a further run, with no atom moved. All the others leave it out.", "The hull is built from a list of measured and predicted phases of these elements, in the same method. Most of those were relaxed by a learned potential and then loosely by DFT, which in a few left the potential's cell as it was.", "In our tests the cohesive energies of 22 transition metals missed by 0.4 eV per atom on average, and a compound carries its elements' errors in proportion.", "The states at the Fermi level are averaged over about 0.1 eV.", "The formation energy is relative to hcp Mg, bcc Ta and fcc Pd (ferromagnetic in r²SCAN, unlike the real metal; the moments lower that metal by about 10 meV per Pd atom).", "Our list of phases has no other structure of this formula, so none was compared."], "values": {"formation_energy_eV_per_atom": -0.475, "energy_above_hull_meV_per_atom": 70, "cohesive_energy_eV_per_atom": 4.94, "band_gap_eV": 0.0, "states_at_fermi_level_per_eV_per_atom": 0.49, "unenhanced_sommerfeld_coefficient_mJ_per_K2_per_mol_of_atoms": 1.16, "density_g_per_cm3": 10.98, "volume_Å3_per_atom": 15.81, "magnetic_order": "none", "formation_energy_with_spin_orbit_eV_per_atom": -0.472, "band_gap_with_spin_orbit_eV": 0.0, "states_at_fermi_level_with_spin_orbit_per_eV_per_atom": 0.5, "dimensions_of_bonding": 3, "is_polar": false, "nearest_neighbours_Å": {"Mg–Pd": 2.76, "Ta–Pd": 2.81}, "neighbours": {"Mg": "8 Pd at 2.76 Å and 4 Mg at 2.89 Å [cuboctahedron]", "Ta": "8 Pd at 2.81 Å and 4 Ta at 2.89 Å [cuboctahedron]", "Pd": "4 Mg at 2.76 Å, 4 Ta at 2.81 Å and 4 Pd at 2.89 Å [cuboctahedron]"}, "shortest_distances_of_other_pairs_Å": {"Mg–Ta": 3.79}, "lowest_mixture_of_other_formulas": [{"formula": "MgPd", "space_group": "Pm-3m", "share_of_atoms": 0.5, "formation_energy_eV_per_atom": -0.717, "structure_is_from": "the Materials Project"}, {"formula": "TaPd", "space_group": "P4/nmm", "share_of_atoms": 0.5, "formation_energy_eV_per_atom": -0.374, "structure_is_from": "the Materials Project"}], "energy_above_that_mixture_meV_per_atom": 70}, "structure": {"cell": {"a": 2.89, "c": 7.572}, "sites": [["Mg", "1a", 0, 0, 0], ["Ta", "1b", 0, 0, 0.5], ["Pd", "2h", 0.5, 0.5, 0.2445]], "relaxed_in": "r²SCAN", "before_relaxation": {"source": "a calculated one from the Alexandria database", "space_group": "P4/mmm", "cell": {"a": 2.912, "c": 7.627}, "sites": [["Mg", "1a", 0, 0, 0], ["Ta", "1b", 0, 0, 0.5], ["Pd", "2h", 0.5, 0.5, 0.2449]]}}, "notes_on_the_results": {"notes": ["No lower state came from starting with parallel or opposed spins. The first, coarse run had moments, which died in the relaxation."]}, "run_times": {"relaxation_and_ground_state": ["The learned potential PET-MAD, first guess at the structure, which DFT may not use (4 atoms): 12 s on 4 vCPUs (Intel Xeon).", "r²SCAN single point, 10 runs: from 5 s (4 atoms, 486 k-points, light settings) to 20 s (8 atoms, 288 k-points, spin-polarised, light settings) on 4 vCPUs (AMD EPYC), summing to 90 s.", "r²SCAN relaxation, 2 runs (4 atoms, 588 k-points, spin-polarised): 17 s (6 steps) and 21 s (7 steps) on 4 vCPUs (AMD EPYC).", "r²SCAN relaxation (4 atoms, 3,072 k-points, 5 steps): 14 s on 16 vCPUs (AMD EPYC).", "r²SCAN single point with band energies (4 atoms, 726 k-points, bands at 288 k-points): 12 s on 4 vCPUs (AMD EPYC).", "r²SCAN single point with density of states (4 atoms, 2,250 k-points): 13 s on 4 vCPUs (AMD EPYC).", "r²SCAN+SOC single point with density of states (4 atoms, 2,250 k-points): 12 s on 16 vCPUs (AMD EPYC).", "Together these used 18 vCPU-minutes."]}}